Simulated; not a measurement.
{"subject": "Diffusion of one H adatom on Ti(0001)", "series": ["Adatoms on Ti(0001), in which the adatom changes", "H adatoms on metals' close-packed faces, in which the substrate's metal changes"], "substrate": "The cell has Ti₆₄ and one adatom, in 11.60 × 11.60 Å at 60°, and is 22.2 Å high. It was cut from the hcp crystal (a = 2.901 Å in PBEsol, and r²SCAN+rVV10's c/a of 1.580), with close-packed rows along x, and its lowest 32 atoms are held. In PBEsol the slab's moments of over 0.3 μB are all parallel. The clean slab was relaxed in each semilocal method, also from one random shake, which found nothing lower by over 0.02 eV. No other reconstruction was tried, whatever the real face does.", "method": {"PBEsol": "Plane-wave PAW in the DFT code, with a cutoff of 510 eV (the middle of a smooth one), 3 × 3 k-points centred on Γ, Gaussian smearing of 0.15 eV extrapolated to zero, and a dipole correction. Spin is collinear, with a free moment. Each site and saddle is converged to 0.03 eV/Å on DFT's own forces, and each saddle's DFT curvature along its path is negative or nearly zero, unless a doubt says otherwise. Forces had an SCF tolerance of 1e-6 eV an atom, which is looser than the default. Each energy had the default, and the program's search for lower electronic states. In a magnetic slab that search keeps the order of the slab's moments.", "r²SCAN+rVV10": "Converged in the same way at its own lattice constant (+0.9%), with a cutoff of 510 eV. Its points began at PBEsol's, and it had no search of its own for other sites or paths.", "RPBE": "Converged in the same way at its own lattice constant (+2.3%), with a cutoff of 510 eV. Its points began at PBEsol's, and it had no search of its own for other sites or paths.", "search": "The learned potential PET-MAD-S v1.6.0 and then PET-OMat-S v1.0.0, corrected to this case's 15 PBEsol points, proposed the structures. From 6 unlike places it found 2 sites and traced 1 path between sites. Exchange with the surface's atoms isn't covered. Every energy here is DFT's, but which sites a saddle joins, and the stability of each point in other directions, rest on that corrected potential.", "left_out": "The energies have no zero-point or thermal part, and no spin–orbit coupling. The cell is neutral, and the surface has no defects but those named."}, "known_errors": ["Against 87 measured barriers on flat faces, mostly of metals, r²SCAN+rVV10's median error is 26% (0.08 eV), more often too high than too low, which misses our mark of 20%. Between cases that share an adatom or a substrate and differ by over 0.1 eV, it has the right order in 169 of 186 pairs, with a mean error of 47% of the mean difference. The measurements have errors too, and those of different laboratories sometimes differ severalfold. On the 67 that all three have, the median errors are 25% in r²SCAN+rVV10, 26% in PBEsol and 19% in RPBE.", "Against 26 measured adsorption energies of metal atoms, nearly all on metals, r²SCAN+rVV10's median error is 26% (0.53 eV; always guessing the measured median gives 15%), and it binds too strongly in 21. That misses our mark of 10%.", "A harder search from other starts, begun on another potential, was made for 24 random cases of this sort. It changed none of 31 barriers by over 0.03 eV, and 2 more had a value in only one of the searches. Rearranged structures are only met by chance, and it met one over 0.1 eV below the usual search's lowest in 1 of those cases. In one its lowest site was 1.6 eV (20%) higher.", "In 15 random cases on flat metals, two more layers with a finer k-mesh and more vacuum changed barriers by a mean of 0.01 eV (2% of their mean size) and at most 0.03 eV, and adsorption energies by a mean of 0.04 eV (1% or less of their mean size) and at most 0.14 eV. In 1 case the larger cell gave no barrier. In one more the two cells' lowest sites were unlike structures, 2.8 eV apart.", "In 11 random cases on flat metals, a wider cell changed barriers by a mean of 0.01 eV (3% of their mean size) and at most 0.07 eV, and adsorption energies by a mean of 0.04 eV (1% of their mean size) and at most 0.11 eV. In one more the two cells' lowest sites were unlike structures, 1.1 eV apart."], "meanings": "An adsorption energy is from the clean slab and the free atom, and is negative where the atom binds. A barrier for hopping is the highest saddle on the lowest route that was found from the adatom's lowest site to a copy of it, less that site's energy. A structure counts as rearranged, and not as a site, if an atom of the slab has left its place, or if the adatom lies over 2 Å below where it would touch the slab from above (by covalent radii).", "doubts": ["Some of these results are doubtful; see the notes after them."], "energies_eV": {"barrier for hopping, in the easiest direction": {"PBEsol": 0.254, "r²SCAN+rVV10": 0.295, "RPBE": 0.251}, "adsorption energy": {"PBEsol": -3.512, "r²SCAN+rVV10": -3.545, "RPBE": -3.273}}, "agreement_between_methods": ["The barrier for hopping spans 0.044 eV among these 3 methods, or 16% of their mean size.", "The adsorption energy spans 0.272 eV among these 3 methods, or 8% of their mean size.", "They agree on the sign of each energy that more than one of them gives."], "rates_per_second": {"about": "At 25, 100, 250 and 400 °C, for crossing one copy of that saddle from the site that its barrier counts from, by transition-state theory with no tunnelling or recrossing. Every method takes PBEsol's prefactors, which treat the adatom alone, on a held slab, as a quantum harmonic oscillator. The prefactors haven't been checked against measurements, and an error of 0.1 eV in a barrier changes a rate 49-fold at 25 °C and 5.6-fold at 400 °C.", "hopping, in the easiest direction": {"prefactor": "3.0e13, 2.7e13, 2.4e13, 2.3e13 (from vibrations of 30.1, 30.1 and 30.6 THz at the site, and 32.4 and 38.4 THz across the saddle)", "PBEsol": "1.5e9, 1.0e10, 8.7e10, 2.9e11", "r²SCAN+rVV10": "3.1e8, 2.8e9, 3.5e10, 1.4e11", "RPBE": "1.7e9, 1.1e10, 9.3e10, 3.1e11", "fastest_over_slowest": "5.5, 3.9, 2.7, 2.1"}}, "routes_in_PBEsol": {"barrier for hopping, in the easiest direction": "Routes of this height span the whole plane. On the corrected potential one of them has 2 moves, of 1.7 and 1.7 Å, and advances by (-2.9, 0.0) Å."}, "sites_and_saddles_in_PBEsol": {"lowest site": {"place": "an hcp hollow (above an atom of the second layer)", "nearest_neighbours_A": "3 Ti at 1.95", "height_over_the_clean_slab's_outermost_atom_A": 1.11, "most_displaced_atom_of_the_slab": "Ti, by 0.06 Å", "adatom's_Hirshfeld_moment_muB_along_the_top_layer's": 0.01, "change_in_the_work_function_eV": 0.0, "atoms_around_the_adatom_A": "H 0.00 0.00 0.00; Ti -1.40 -0.81 -1.09; Ti 1.40 -0.81 -1.09; Ti 0.00 1.62 -1.09; Ti 0.00 0.00 -3.30; Ti 0.00 -3.38 -1.11; Ti -2.92 1.69 -1.11; Ti 2.93 1.69 -1.12"}, "saddle of the hop": {"energy_over_the_lowest_site_eV": 0.254, "place": "a bridge", "nearest_neighbours_A": "2 Ti at 1.90", "height_over_the_clean_slab's_outermost_atom_A": 1.17, "most_displaced_atom_of_the_slab": "Ti, by 0.12 Å", "adatom's_Hirshfeld_moment_muB_along_the_top_layer's": 0.01, "change_in_the_work_function_eV": -0.01, "adatom's_rough_share_of_the_motion_along_the_path": 0.89, "atoms_around_the_adatom_A": "H 0.00 0.00 0.00; Ti -0.76 1.24 -1.22; Ti 0.69 -1.28 -1.22; Ti -2.13 -1.23 -1.07; Ti 2.15 1.24 -1.05; Ti -0.77 -0.45 -3.34; Ti 2.17 -0.38 -3.29; Ti 0.76 2.06 -3.29; Ti 0.70 3.78 -1.19; Ti 3.62 -1.28 -1.19; Ti -3.64 1.27 -1.19; Ti -0.71 -3.79 -1.20"}, "other site 1": {"energy_over_the_lowest_site_eV": 0.02, "place": "an fcc hollow (above no atom of the second layer)", "nearest_neighbours_A": "3 Ti at 1.97", "height_over_the_clean_slab's_outermost_atom_A": 1.12, "most_displaced_atom_of_the_slab": "Ti, by 0.05 Å", "adatom's_Hirshfeld_moment_muB_along_the_top_layer's": 0.02, "change_in_the_work_function_eV": -0.01, "atoms_around_the_adatom_A": "H 0.00 0.00 0.00; Ti 0.00 -1.65 -1.08; Ti 1.43 0.83 -1.07; Ti -1.43 0.83 -1.07; Ti -2.92 -1.68 -1.14; Ti 2.92 -1.68 -1.14; Ti 0.00 3.37 -1.14; Ti -1.44 -0.83 -3.25; Ti 0.00 1.67 -3.24; Ti 1.45 -0.83 -3.24"}}, "clean_surface": {"work_function_eV": {"PBEsol": 4.47, "r²SCAN+rVV10": 4.04, "RPBE": 4.0}, "top_layer's_d_band_centre_from_the_Fermi_level_eV": {"PBEsol": {"Ti": 1.05}}, "largest_Hirshfeld_moment_of_an_atom_muB": {"PBEsol": 0.77, "r²SCAN+rVV10": 1.68, "RPBE": 1.19}}, "free_atom": {"moment_muB": {"PBEsol": 1.0, "r²SCAN+rVV10": 1.0, "RPBE": 1.0}}, "notes_on_the_results": {"doubts": ["For the lowest site, saddle of the hop, other site 1 and clean slab, the program warned in PBEsol that it couldn't confirm the electronic state as the lowest."]}, "run_times": ["r²SCAN+rVV10 relaxation of a bulk metal in the DFT code (2 atoms): 12 s on 8 vCPUs (AMD EPYC).", "r²SCAN+rVV10 relaxation of a clean slab (64 atoms): 1,138 s on 16 vCPUs (AMD EPYC).", "PBEsol relaxation of a bulk metal in the DFT code (2 atoms): 9 s on 8 vCPUs (AMD EPYC).", "PBEsol relaxation of a clean slab, 2 runs (64 atoms): 132 to 874 s each on 16 vCPUs (AMD EPYC).", "search for sites and paths on the learned potential PET-MAD-S v1.6.0 (65 atoms): 53 s on 8 vCPUs (Intel Xeon).", "PBEsol single points that steer the search in the DFT code, 3 runs (65 atoms): 135 to 338 s each on 16 vCPUs (AMD EPYC, Intel Xeon).", "search for sites and paths on the learned potential PET-OMat-S v1.0.0, corrected to the DFT points so far, 2 runs (65 atoms): 127 to 146 s each on 8 vCPUs (AMD EPYC, Intel Xeon).", "PBEsol points that settle a minimum, and its search for lower states, in the DFT code, 2 runs (65 atoms): 1,711 to 1,858 s each on 16 vCPUs (AMD EPYC, Intel Xeon 6975P-C).", "PBEsol points that settle a saddle, and its search for lower states, in the DFT code (65 atoms): 3,124 s on 16 vCPUs (Intel Xeon 6975P-C).", "PBEsol single point of a clean slab, with the search for lower states, in the DFT code (64 atoms): 3,284 s on 16 vCPUs (Intel Xeon).", "PBEsol states of a free atom in the DFT code (1 atoms): 8 s on 8 vCPUs (AMD EPYC).", "PBEsol single points for the adatom's vibrations in the DFT code, 2 runs (65 atoms): 369 to 606 s each on 16 vCPUs (AMD EPYC, Intel Xeon).", "r²SCAN+rVV10 single point of a clean slab, with the search for lower states, in the DFT code (64 atoms): 894 s on 16 vCPUs (Intel Xeon).", "r²SCAN+rVV10 states of a free atom in the DFT code (1 atoms): 43 s on 8 vCPUs (AMD EPYC).", "r²SCAN+rVV10 points that settle a minimum, and its search for lower states, in the DFT code, 2 runs (65 atoms): 1,446 to 1,726 s each on 16 vCPUs (AMD EPYC 9755, Intel Xeon).", "r²SCAN+rVV10 points that settle a saddle, and its search for lower states, in the DFT code (65 atoms): 1,579 s on 16 vCPUs (Intel Xeon).", "RPBE relaxation of a bulk metal in the DFT code (2 atoms): 9 s on 8 vCPUs (AMD EPYC).", "RPBE relaxation of a clean slab, 2 runs (64 atoms): 93 to 278 s each on 16 vCPUs (AMD EPYC).", "RPBE single point of a clean slab, with the search for lower states, in the DFT code (64 atoms): 366 s on 16 vCPUs (AMD EPYC).", "RPBE states of a free atom in the DFT code (1 atoms): 10 s on 8 vCPUs (AMD EPYC).", "RPBE points that settle a minimum, and its search for lower states, in the DFT code, 2 runs (65 atoms): 591 to 938 s each on 16 vCPUs (Intel Xeon).", "RPBE points that settle a saddle, and its search for lower states, in the DFT code (65 atoms): 663 s on 16 vCPUs (AMD EPYC)."]}